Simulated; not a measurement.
{"formula": "YbNi2H6", "space_group": "P6/mmm", "property": "orbital make-up of the electronic states", "method": {"name": "r²SCAN, with Löwdin's projections of the states", "program": "our DFT code", "known_error": "In our tests on 61 crystals, our DFT code and VASP agreed within 0.05 eV on a centre and 1 point on a share nine times in ten, but another choice of orbitals often changes a share by 10 to 60% of itself, and typically moves a centre by 0.1 eV, or by 0.3 for an early metal's d and 0.7 for a metal's p."}, "notes": ["Our DFT code projects the states on free atoms' orbitals, made orthogonal by Löwdin's method, and our own script averages over energy, so counts and shares are approximate.", "A shell's centre is the mean energy of the middle 80% of its filled states, over all its element's atoms, and its marks are the means around their 10% and 90% points. Its count includes its share of the bonds, so a formally empty shell has one too.", "Energies are from the Fermi level, and states are counted down to −12 eV, or −17 for Yb 5d. A shell may have gaps between its marks, so its centre is a mean and needn't be a level. Weight in a distant band can pull a mark far out, and the centre too.", "Densities of states are of both spins, and are converged to about 5%, except beside narrow peaks and in dips. Those at the Fermi level are averaged over about 0.1 eV, so beside a steep edge they take in its tail.", "The rest of the states lies in shells that aren't named, such as most elements' outer s, or in no orbital, as between the atoms. Most metals' empty p shells aren't projected on, so their neighbours' counts and shares take in part of that weight.", "The d shell of Yb is wide enough to take in part of the neighbours' states, so its weight in the filled states and at the Fermi level can be too high.", "These states are calculated without spin–orbit coupling, which would split Yb 4f.", "The remaining notes are on the crystal's structure and ground state.", "r²SCAN binds trivalent Yb too weakly, by about 0.6 eV for each Yb atom beyond its usual error, and divalent YbCl₂ by 0.4, in our tests against measurement. It also puts Yb's filled 4f levels too high, which narrows the gap of a compound of divalent Yb or closes it."], "caution": "The crystal's structure or ground state is in some doubt; see the notes after the results.", "values": {"filled_shells": {"Yb 5d": {"electrons_per_atom": 1.9, "centre_eV": -4.44, "lower_mark_eV": -8.5, "upper_mark_eV": -0.6}, "Yb 4f": {"electrons_per_atom": 13.6, "centre_eV": -0.7, "lower_mark_eV": -1.0, "upper_mark_eV": -0.3}, "Ni 3d": {"electrons_per_atom": 8.8, "centre_eV": -2.18, "lower_mark_eV": -5.3, "upper_mark_eV": -0.6}, "H 1s": {"electrons_per_atom": 1.2, "centre_eV": -5.97, "lower_mark_eV": -8.8, "upper_mark_eV": -3.0}}, "states_at_the_fermi_level_per_eV_per_atom": 0.47, "mean_states_per_eV_per_atom_in_ranges_from_the_fermi_level": {"−1.5 to 0 eV": 1.46, "−0.3 to 0 eV": 0.42, "0 to 0.3 eV": 0.22, "0 to 1.5 eV": 0.11}, "shares_at_the_fermi_level_percent": {"Yb 4f": 72, "Ni 3d": 17, "H 1s": 5, "Yb 5d": 4, "the rest": 1}, "states_at_the_fermi_level_per_eV_per_atom_of_its_element": {"Yb 5d": 0.19, "Yb 4f": 3.03, "Ni 3d": 0.36, "H 1s": 0.035}}, "structure": {"cell": {"a": 4.359, "c": 4.114}, "sites": [["Yb", "1a", 0, 0, 0], ["Ni", "2d", "1/3", "2/3", 0.5], ["H", "6i", 0.5, 0, 0.2545]], "relaxed_in": "r²SCAN", "starting_structure": "a guess, made by putting other elements into another crystal's structure, and relaxing or resizing it with learned potentials"}, "ground_state": {"method": "r²SCAN", "program": "our DFT code", "energy_above_hull_meV_per_atom": 0, "magnetic_order": "antiferromagnetic"}, "notes_on_the_results": {"notes": ["Within 1.5 eV of the Fermi level the density of states, per eV and atom and averaged over about 0.1 eV, is highest (4.57) at −0.75 eV. It stays above half of that from −0.88 to −0.63 eV. Within 1.5 eV of the Fermi level it is lowest (0.062) at the upper end of that range.", "The remaining notes are on the crystal's structure and ground state.", "DFT often gives a metal weak moments that the real one lacks, so this one's may not be real.", "Spin–orbit coupling takes the ground state's density of states at the Fermi level from 0.47 to 0.58 per eV per atom."]}, "run_times": {"this_property": ["Our DFT code, r²SCAN single point with density of states (18 atoms, 360 k-points, 2,160-point k-mesh for the density of states, spin-polarised): 44 s on 16 vCPUs (Intel Xeon)."]}}